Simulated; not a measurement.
{"formula": "Na3Mg(CO3)(PO4)", "space_group": "P2_1/m", "property": "phonon spectrum", "method": {"name": "harmonic phonons by finite displacements in r²SCAN", "program": "The DFT code for the forces and phonopy 4.13 for the interpolation, with our own scripts for the force constants and sums", "known_error": "In our tests of r²SCAN on insulators without moments, the highest optical frequency at Γ, without any longitudinal shift, was typically 1.3% from the measured one (91 crystals) and the entropy at 298 K 1.2% (62), with nine in ten within about 6 and 4%, but one soft polar mode was 30% too low."}, "notes": ["The force constants are from frozen waves at 12 distinct wavevectors, on a superlattice that is at least 13 Å across.", "The LO–TO splitting is from Born charges and ε∞ found by perturbation theory with r²SCAN.", "The optical frequencies at Γ are without the shift of the longitudinal modes.", "The sums over the modes are given whether or not the crystal survives to each temperature, and leave out anharmonicity and thermal expansion.", "An instability between the calculated wavevectors could be missed, as could a weak one to a uniform strain.", "The Debye temperature is that of a Debye spectrum with the same mean frequency, and can lie far from the usual one, which rests on the sound waves.", "The dispersion's lines are in the reciprocal axes of the conventional cell, and run from Γ up to the wave that doubles the primitive cell. A point with * is interpolated, which is least sure for the lowest branches, and can make a real mode imaginary. At ζ = 0 the longitudinal modes have their shift for that direction.", "Wavevectors q are in the reciprocal axes of the conventional cell.", "The remaining notes are on the crystal's structure and ground state.", "The gap in r²SCAN is typically 20 to 30% too narrow, by our tests."], "caution": "Some of these results are doubtful; see the notes after them.", "values": {"has_imaginary_modes": null, "highest_frequency_cm-1": 1595, "optical_frequencies_at_gamma_cm-1": [67, 99, 102, 104, 119, 126, 133, 134, 137, 150, 152, 153, 156, 163, 164, 165, 169, 173, 180, 185, 196, 200, 205, 208, 214, 219, 225, 236, 237, 240, 249, 258, 265, 274, 277, 279, 287, 289, 298, 334, 337, 341, 347, 373, 378, 405, 426, 478, 487, 544, 575, 583, 587, 624, 626, 690, 693, 728, 732, 858, 864, 962, 963, 1028, 1029, 1039, 1047, 1066, 1087, 1089, 1113, 1427, 1440, 1481, 1543], "highest_longitudinal_frequency_at_gamma_cm-1": 1595, "frequencies_at_zone_boundary_cm-1": {"q = (0, 0, 1/2)": [13, 63, 79, 82, 91, 101, 105, 121, 122, 134, 139, 141, 150, 154, 156, 158, 159, 162, 170, 174, 175, 177, 184, 192, 194, 194, 195, 207, 214, 217, 220, 243, 244, 250, 253, 267, 274, 281, 282, 285, 304, 317, 336, 336, 343, 349, 392, 405, 423, 426, 477, 489, 544, 575, 583, 587, 628, 640, 690, 693, 729, 732, 858, 864, 962, 964, 1029, 1029, 1039, 1046, 1067, 1088, 1088, 1168, 1427, 1440, 1482, 1595], "q = (0, 1/2, 0)": [76, 76, 79, 79, 97, 97, 121, 121, 135, 135, 144, 144, 149, 149, 160, 160, 162, 162, 175, 175, 179, 179, 186, 186, 199, 199, 205, 205, 210, 210, 235, 235, 248, 248, 269, 269, 279, 279, 298, 298, 300, 300, 337, 337, 345, 345, 379, 379, 418, 418, 482, 482, 572, 572, 583, 583, 628, 628, 691, 691, 729, 729, 863, 863, 965, 965, 1023, 1023, 1058, 1058, 1087, 1087, 1109, 1109, 1434, 1434, 1508, 1508], "q = (1/2, 0, 0)": [76, 81, 93, 97, 102, 106, 108, 116, 116, 132, 137, 137, 143, 152, 157, 172, 174, 175, 175, 178, 183, 185, 193, 197, 205, 205, 207, 213, 217, 228, 232, 234, 247, 250, 254, 263, 274, 282, 282, 290, 294, 300, 332, 338, 342, 342, 379, 394, 404, 433, 473, 490, 555, 573, 584, 592, 628, 630, 696, 696, 726, 727, 860, 861, 965, 968, 1040, 1041, 1042, 1062, 1084, 1084, 1099, 1108, 1460, 1476, 1508, 1514], "q = (1/2, 0, 1/2)": [76, 80, 97, 101, 102, 102, 112, 116, 116, 116, 126, 144, 152, 152, 159, 162, 165, 173, 173, 182, 184, 186, 194, 205, 206, 210, 213, 214, 222, 230, 232, 235, 240, 246, 255, 259, 274, 276, 276, 288, 301, 308, 330, 330, 342, 343, 381, 393, 404, 433, 472, 490, 555, 573, 585, 592, 630, 630, 696, 697, 726, 726, 860, 861, 965, 968, 1041, 1041, 1042, 1061, 1084, 1084, 1096, 1107, 1458, 1474, 1512, 1515], "q = (1/2, 1/2, 1/2)": [77, 77, 101, 101, 116, 116, 125, 125, 133, 133, 142, 142, 150, 150, 159, 159, 167, 167, 175, 175, 190, 190, 199, 199, 210, 210, 215, 215, 225, 225, 242, 242, 243, 243, 265, 265, 272, 272, 285, 285, 290, 290, 324, 324, 337, 337, 386, 386, 434, 434, 481, 481, 555, 555, 595, 595, 630, 630, 696, 696, 726, 726, 861, 861, 968, 968, 1028, 1028, 1060, 1060, 1084, 1084, 1104, 1104, 1479, 1479, 1491, 1491], "q = (0, 1/2, 1/2)": [84, 84, 86, 86, 109, 109, 120, 120, 129, 129, 145, 145, 148, 148, 151, 151, 170, 170, 175, 175, 181, 181, 195, 195, 197, 197, 202, 202, 212, 212, 219, 219, 249, 249, 266, 266, 278, 278, 286, 286, 300, 300, 336, 336, 345, 345, 394, 394, 423, 423, 479, 479, 571, 571, 583, 583, 630, 630, 691, 691, 729, 729, 863, 863, 965, 965, 1022, 1022, 1049, 1049, 1088, 1088, 1116, 1116, 1434, 1434, 1515, 1515], "q = (1/2, 1/2, 0)": [90, 90, 97, 97, 119, 119, 122, 122, 133, 133, 147, 147, 153, 153, 159, 159, 168, 168, 176, 176, 193, 193, 196, 196, 204, 204, 216, 216, 217, 217, 226, 226, 242, 242, 263, 263, 273, 273, 286, 286, 301, 301, 325, 325, 344, 344, 386, 386, 433, 433, 481, 481, 555, 555, 593, 593, 630, 630, 696, 696, 726, 726, 861, 861, 968, 968, 1026, 1026, 1062, 1062, 1084, 1084, 1108, 1108, 1479, 1479, 1491, 1491]}, "dispersion_cm-1": {"(ζ, 0, 0)": {"ζ = 0": [0, 0, 0, 67, 99, 102, 104, 119, 126, 133, 134, 137, 150, 153, 153, 156, 163, 164, 169, 172, 180, 185, 194, 200, 203, 208, 214, 219, 225, 229, 236, 237, 245, 249, 258, 265, 276, 277, 279, 287, 289, 301, 334, 337, 341, 373, 374, 386, 405, 426, 482, 487, 544, 583, 585, 587, 626, 626, 690, 693, 728, 732, 858, 864, 963, 963, 1028, 1039, 1047, 1066, 1074, 1087, 1089, 1115, 1440, 1481, 1484, 1543], "ζ = 1/4": [54, 62, 75, 88, 95, 101, 113, 122, 122, 126, 135, 137, 146, 149, 158, 164, 167, 170, 175, 178, 180, 189, 191, 192, 202, 208, 212, 214, 224, 225, 235, 240, 241, 247, 261, 264, 271, 279, 281, 287, 289, 303, 334, 339, 342, 356, 376, 394, 404, 430, 475, 489, 549, 579, 583, 590, 626, 628, 693, 695, 727, 729, 858, 863, 964, 966, 1034, 1039, 1045, 1062, 1085, 1086, 1090, 1111, 1450, 1478, 1493, 1532], "ζ = 1/2": [76, 81, 93, 97, 102, 106, 108, 116, 116, 132, 137, 137, 143, 152, 157, 172, 174, 175, 175, 178, 183, 185, 193, 197, 205, 205, 207, 213, 217, 228, 232, 234, 247, 250, 254, 263, 274, 282, 282, 290, 294, 300, 332, 338, 342, 342, 379, 394, 404, 433, 473, 490, 555, 573, 584, 592, 628, 630, 696, 696, 726, 727, 860, 861, 965, 968, 1040, 1041, 1042, 1062, 1084, 1084, 1099, 1108, 1460, 1476, 1508, 1514]}, "(0, ζ, 0)": {"ζ = 0": [0, 0, 0, 67, 99, 102, 114, 119, 126, 134, 135, 137, 153, 153, 156, 161, 163, 164, 165, 170, 173, 180, 185, 196, 200, 205, 208, 214, 219, 225, 236, 240, 244, 249, 262, 265, 273, 277, 279, 287, 298, 298, 334, 341, 347, 373, 378, 396, 422, 426, 478, 487, 558, 575, 583, 587, 624, 626, 690, 693, 728, 732, 863, 864, 962, 963, 1028, 1029, 1047, 1066, 1087, 1089, 1100, 1113, 1427, 1440, 1481, 1543], "ζ = 1/4*": [30, 42, 79, 79, 94, 113, 114, 125, 125, 133, 134, 140, 145, 151, 155, 158, 166, 167, 170, 174, 174, 182, 187, 189, 195, 197, 204, 213, 218, 219, 241, 242, 243, 250, 260, 271, 274, 279, 282, 284, 303, 304, 329, 338, 348, 368, 378, 390, 416, 423, 479, 485, 562, 577, 580, 586, 626, 627, 690, 692, 728, 730, 863, 864, 963, 964, 1025, 1026, 1051, 1063, 1087, 1088, 1104, 1112, 1429, 1438, 1488, 1532], "ζ = 1/2": [76, 76, 79, 79, 97, 97, 121, 121, 135, 135, 144, 144, 149, 149, 160, 160, 162, 162, 175, 175, 179, 179, 186, 186, 199, 199, 205, 205, 210, 210, 235, 235, 248, 248, 269, 269, 279, 279, 298, 298, 300, 300, 337, 337, 345, 345, 379, 379, 418, 418, 482, 482, 572, 572, 583, 583, 628, 628, 691, 691, 729, 729, 863, 863, 965, 965, 1023, 1023, 1058, 1058, 1087, 1087, 1109, 1109, 1434, 1434, 1508, 1508]}, "(0, 0, ζ)": {"ζ = 0": [0, 0, 0, 67, 99, 102, 104, 119, 126, 133, 134, 137, 150, 153, 153, 156, 163, 164, 167, 169, 173, 180, 185, 200, 202, 208, 214, 216, 219, 225, 237, 237, 241, 249, 258, 265, 275, 277, 279, 287, 289, 313, 334, 337, 341, 349, 373, 405, 426, 436, 478, 487, 544, 575, 583, 587, 626, 640, 690, 693, 730, 732, 858, 864, 962, 963, 1028, 1029, 1039, 1047, 1066, 1087, 1089, 1168, 1428, 1440, 1481, 1595], "ζ = 1/4*": [9, 36, 69, 73, 96, 101, 102, 106, 121, 135, 142, 144, 148, 153, 154, 157, 160, 162, 167, 172, 177, 182, 186, 195, 199, 202, 205, 212, 214, 224, 224, 239, 241, 251, 259, 262, 276, 277, 282, 288, 297, 316, 335, 336, 342, 349, 381, 405, 426, 430, 477, 488, 544, 575, 583, 587, 627, 640, 690, 693, 730, 732, 858, 864, 962, 964, 1028, 1029, 1039, 1047, 1066, 1087, 1089, 1168, 1427, 1440, 1481, 1595], "ζ = 1/2": [13, 63, 79, 82, 91, 101, 105, 121, 122, 134, 139, 141, 150, 154, 156, 158, 159, 162, 170, 174, 175, 177, 184, 192, 194, 194, 195, 207, 214, 217, 220, 243, 244, 250, 253, 267, 274, 281, 282, 285, 304, 317, 336, 336, 343, 349, 392, 405, 423, 426, 477, 489, 544, 575, 583, 587, 628, 640, 690, 693, 729, 732, 858, 864, 962, 964, 1029, 1029, 1039, 1046, 1067, 1088, 1088, 1168, 1427, 1440, 1482, 1595]}}, "density_of_states": {"bin_width_cm-1": 100, "percent_of_modes": [6, 26, 21, 9, 5, 5, 5, 3, 3, 3, 8, 2, 0, 0, 4, 1]}, "mean_frequency_cm-1": 466, "mean_frequency_by_element_cm-1": {"Na": 187, "Mg": 325, "C": 1013, "P": 651, "O": 500}, "debye_temperature_of_the_mean_frequency_K": 893, "widest_gap_cm-1": 259, "branch_groups": [{"branches": 50, "range_cm-1": [0, 436], "kinetic_energy_percent": {"O": 46, "Na": 36, "Mg": 11}}, {"branches": 2, "range_cm-1": [470, 491], "kinetic_energy_percent": {"O": 93}}, {"branches": 4, "range_cm-1": [544, 596], "kinetic_energy_percent": {"O": 74, "P": 23}}, {"branches": 2, "range_cm-1": [624, 641], "kinetic_energy_percent": {"O": 74, "P": 22}}, {"branches": 2, "range_cm-1": [690, 697], "kinetic_energy_percent": {"O": 93}}, {"branches": 2, "range_cm-1": [725, 732], "kinetic_energy_percent": {"O": 92}}, {"branches": 2, "range_cm-1": [858, 864], "kinetic_energy_percent": {"C": 78, "O": 22}}, {"branches": 2, "range_cm-1": [962, 969], "kinetic_energy_percent": {"O": 98}}, {"branches": 8, "range_cm-1": [1022, 1168], "kinetic_energy_percent": {"O": 69, "P": 31}}, {"branches": 4, "range_cm-1": [1427, 1595], "kinetic_energy_percent": {"C": 72, "O": 28}}], "zero_point_energy_meV_per_atom": 86.6, "vibrational_free_energy_meV_per_atom": {"50 K": 86, "100 K": 85, "200 K": 76, "298 K": 60, "600 K": -22, "1000 K": -182}, "vibrational_entropy_J_per_K_mol_atoms": {"50 K": 1.1, "100 K": 4.8, "200 K": 12.5, "298 K": 18.7, "600 K": 32.4, "1000 K": 44.0}, "isochoric_heat_capacity_J_per_K_mol_atoms": {"50 K": 2.8, "100 K": 8.1, "200 K": 14.0, "298 K": 17.2, "600 K": 21.7, "1000 K": 23.5}, "isochoric_specific_heat_at_298_K_J_per_g_K": 0.898, "mean_on_site_force_constant_N_per_m": {"Na": 55, "Mg": 170, "C": 911, "P": 1042, "O": 361}, "rms_displacement_along_one_axis_at_298_K_Å": null, "rms_displacement_along_one_axis_at_0_K_Å": null, "rms_displacement_by_axis_at_298_K_Å": null}, "structure": {"cell": {"a": 5.126, "b": 6.606, "c": 8.805, "beta": 90.31}, "sites": [["Na", "2e", 0.2367, 0.25, 0.0815], ["Na", "4f", 0.2517, 0.505, 0.7349], ["Mg", "2e", 0.7834, 0.25, 0.6467], ["C", "2e", 0.7313, 0.25, 0.936], ["P", "2e", 0.2939, 0.25, 0.415], ["O", "2e", 0.1503, 0.25, 0.5674], ["O", "2e", 0.5268, 0.25, 0.8499], ["O", "2e", 0.5914, 0.25, 0.4467], ["O", "2e", 0.7104, 0.25, 0.0812], ["O", "2e", 0.9576, 0.25, 0.8728], ["O", "4f", 0.2231, 0.0623, 0.3189]], "relaxed_in": "r²SCAN", "starting_structure": "a calculated one from the Materials Project"}, "ground_state": {"method": "r²SCAN", "program": "dft", "energy_above_hull_meV_per_atom": 0, "magnetic_order": "none"}, "notes_on_the_results": {"notes": ["The mode of 13 cm⁻¹ at q = (0, 0, 1/2) is within the calculation's noise of zero, and so might be imaginary.", "The zone's boundary is listed only where a wave doubles the cell. The softest mode there has 50% of its kinetic energy on O, 23% on Na, 15% on P and 12% on Mg, and moves the atoms mostly along b.", "A mode at Γ or on the zone's boundary is too soft, beside the calculation's noise, to be sure of its frequency or that it's real, so the displacements are unsettled and may be far off, and the sums at 50 to 200 K are less sure than the rest.", "The remaining notes are on the crystal's structure and ground state.", "Learned potentials relaxed some other structures of this formula and put them higher, and DFT didn't calculate them, so one may still be lower."]}, "run_times": {"this_property": ["r²SCAN single point, 49 runs (26 atoms, 32 k-points): 13 to 21 s each on 4 vCPUs (AMD EPYC), summing to 14 min.", "r²SCAN single point, 240 runs: from 10 s (52 atoms, 16 k-points) to 46 s (104 atoms, 8 k-points) on 16 vCPUs, summing to 69 min.", "r²SCAN DFPT permittivity and Born charges with their ground state (26 atoms, 36 k-points, further k-points of its own for the field's response): 22 s on 16 vCPUs (AMD EPYC).", "phonopy, phonon spectrum and thermal properties from given force constants (26 atoms): 21 s on 4 vCPUs (Intel Xeon).", "phonopy, phonon density of states from given force constants (26 atoms): 7 s on 4 vCPUs (Intel Xeon).", "phonopy, phonon dispersion from given force constants (26 atoms): 2 s on 4 vCPUs (Intel Xeon).", "Together these used 19 vCPU-hours."]}}